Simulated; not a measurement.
{"guest": "Sn", "face": "Ir(111)", "about": "Sn in place of Ir, from the face inwards. That bears on whether it gathers at the face of a growing film of Ir, or is buried in it. The face was cut from the crystal with a = 3.86 Å.", "method": "Plane-wave PAW DFT in VASP 6.6.1, with its usual datasets at 450 eV. rev-vdW-DF2 made the structures, from the proposals of the learned potential PET-MAD. RPBE, BEEF-vdW and r²SCAN+rVV10 are single points on those, with all lengths scaled to each one's own lattice. The face is an ideal one, in a small cell with no other defect, and energies are electronic unless they say otherwise. The slab is Ir54, 11.1 Å thick with its lowest 18 atoms held, in a cell of 0.58 nm² by 24.6 Å. Its k-mesh is 3×3 for structures and 4×4 shifted for energies, which are extrapolated from a Gaussian smearing of 0.2 eV, and have a dipole correction. The slab's runs have no spin, and each state was tested for a magnet from one start in rev-vdW-DF2. Against rev-vdW-DF2's, lengths are +0.7% in RPBE, +0.6% in BEEF-vdW, -0.4% in r²SCAN+rVV10. The guest is counted from solid α-Sn, and the atom that it replaces from solid Ir.", "search": "One Ir atom was replaced in each of 3 of its planes. At each site, PET-MAD relaxed 32 starts up to 1.5 Å off the site, and DFT the lowest one or two that stayed within 2.4 Å of it and left the other atoms on theirs. Any structure in which whole planes of the film had slid was set aside, even if lower, since these values are for the unfaulted film. The guest may be lower between the atoms, on top of the face, or where a neighbour has filled the site, none of which is sought here, and nor is any barrier.", "known_errors": ["Our check against measurements, mostly quoted ones, had only lone atoms in pure metals, with no halogen and only two on a lattice site. It added the interstitials' zero-point energies. For the deepest H's energy against the enthalpy of solution in the bulk, in 14 cases (H), rev-vdW-DF2 was off by a mean 0.11 eV (24% of their mean size), and by 21% in the changes between them, which met our mark. The first figure is 42% in RPBE, 52% in BEEF-vdW and 23% in r²SCAN+rVV10. For the face's state against the deepest, beside the enthalpy of segregation, in 15 cases (C, S, Si and H), rev-vdW-DF2 was off by a mean 0.29 eV (23% of their mean size), and by 56% in the changes between them, which missed our mark. The first figure is 25% in RPBE, 25% in BEEF-vdW and 30% in r²SCAN+rVV10. Those on a lattice site were off by 0.70 eV (50%) and 0.75 eV (79%), against measurements that we had marked beforehand as weak.", "In random samples, the differences between a case's states and tops moved by a mean 0.01 eV (1% of their mean size) and at most 0.10 eV, in 174 cases, with two more k-points each way in rev-vdW-DF2. Lone atoms' formation energies then moved by a mean 0.01 eV (1% of their mean size) and at most 0.14 eV, in 171 cases. The Bader charges' grid wasn't tested.", "Our DFT code, a second code with its own datasets, differed on the energies between states and tops by a mean 0.02 eV (1% of their mean size) and at most 0.14 eV, in 122 cases, and in r²SCAN+rVV10 by a mean 0.02 eV (1% of their mean size) and at most 0.15 eV, in 122 cases. It didn't repeat the formation energies.", "On lattice sites, a larger slab moved those differences in rev-vdW-DF2 by a mean 0.11 eV (13% of their mean size) and at most 0.53 eV, in 18 cases, and the formation energies by a mean 0.09 eV (5% of their mean size) and at most 0.59 eV, in 20 cases.", "Between the atoms, a larger slab moved those differences in rev-vdW-DF2 by a mean 0.08 eV (4% of their mean size) and at most 0.37 eV, in 9 cases, and the formation energies by a mean 0.05 eV (4% of their mean size) and at most 0.20 eV, in 9 cases.", "With three times the starts, on the same potential, 1 of 119 states and 1 of 15 tops were new or over 0.05 eV lower."], "sites": [{"site_under_the_outermost_atoms_Å": 0.0, "the_guest_lies": "in the site", "formation_energy_eV": {"rev-vdW-DF2": -1.42, "RPBE": -1.21, "BEEF-vdW": -1.32, "r²SCAN+rVV10": -1.52, "range": "0.31 eV, 23% of their mean size", "signs": "agree"}, "energy_over_that_at_4.4_Å_eV": {"rev-vdW-DF2": -2.2, "RPBE": -2.04, "BEEF-vdW": -2.02, "r²SCAN+rVV10": -2.15, "range": "0.18 eV, 9% of their mean size", "signs": "agree"}, "in_rev-vdW-DF2": {"move_off_the_site_Å": 0.5, "height_over_the_clean_face's_outermost_atoms_Å": 0.5, "nearest_neighbours_Å": {"Ir": [2.83, 2.83, 2.83, 2.83, 2.83, 2.83, 3.1, 3.1, 3.1]}, "bader_charge_e": 0.74, "largest_move_of_a_film_atom_Å": 0.05, "it_and_its_neighbours_Å": "Sn 0.00 0.00 0.50; Ir -1.38 2.41 0.00; Ir 2.78 -0.01 0.00; Ir 1.38 2.41 0.00; Ir 1.40 -2.41 0.00; Ir -2.78 -0.01 0.00; Ir -1.40 -2.41 0.00; Ir 0.00 -1.56 -2.17; Ir -1.35 0.78 -2.17; Ir 1.35 0.78 -2.17"}}, {"site_under_the_outermost_atoms_Å": 2.2, "the_guest_lies": "in the site", "formation_energy_eV": {"rev-vdW-DF2": 0.5, "RPBE": 0.54, "BEEF-vdW": 0.41, "r²SCAN+rVV10": 0.3, "range": "0.24 eV, 55% of their mean size", "signs": "agree"}, "energy_over_that_at_4.4_Å_eV": {"rev-vdW-DF2": -0.27, "RPBE": -0.3, "BEEF-vdW": -0.29, "r²SCAN+rVV10": -0.33, "range": "0.06 eV, 20% of their mean size", "signs": "agree"}, "in_rev-vdW-DF2": {"move_off_the_site_Å": 0.07, "height_over_the_clean_face's_outermost_atoms_Å": -2.11, "nearest_neighbours_Å": {"Ir": [2.75, 2.75, 2.75, 2.75, 2.75, 2.75, 2.75, 2.75, 2.75, 2.81, 2.81, 2.81]}, "bader_charge_e": 1.13, "largest_move_of_a_film_atom_Å": 0.11, "it_and_its_neighbours_Å": "Sn 0.00 0.00 -2.11; Ir 1.42 -0.82 0.09; Ir 0.00 1.64 0.09; Ir -1.43 -0.82 0.09; Ir 1.37 2.38 -2.17; Ir 2.75 0.00 -2.17; Ir -1.38 2.38 -2.17; Ir 1.37 -2.38 -2.17; Ir -2.75 0.00 -2.17; Ir -1.38 -2.38 -2.17; Ir 1.38 0.80 -4.43; Ir -1.39 0.80 -4.43; Ir 0.00 -1.60 -4.43"}}, {"site_under_the_outermost_atoms_Å": 4.4, "the_guest_lies": "in the site", "formation_energy_eV": {"rev-vdW-DF2": 0.78, "RPBE": 0.83, "BEEF-vdW": 0.7, "r²SCAN+rVV10": 0.63, "range": "0.20 eV, 27% of their mean size", "signs": "agree"}, "in_rev-vdW-DF2": {"move_off_the_site_Å": 0.02, "height_over_the_clean_face's_outermost_atoms_Å": -4.38, "nearest_neighbours_Å": {"Ir": [2.76, 2.76, 2.76, 2.76, 2.76, 2.76, 2.79, 2.79, 2.79, 2.79, 2.79, 2.79]}, "bader_charge_e": 1.05, "largest_move_of_a_film_atom_Å": 0.1, "it_and_its_neighbours_Å": "Sn 0.00 0.00 -4.38; Ir 1.38 2.39 -4.37; Ir 1.38 -2.39 -4.37; Ir -2.76 0.00 -4.37; Ir -1.38 -2.39 -4.37; Ir 2.76 0.00 -4.37; Ir -1.38 2.39 -4.37; Ir 0.00 -1.60 -6.66; Ir 1.39 0.80 -6.66; Ir -1.39 0.80 -6.66; Ir 0.00 1.59 -2.08; Ir -1.38 -0.80 -2.08; Ir 1.38 -0.80 -2.08"}}], "run_times": ["rev-vdW-DF2 single points on a crystal at several volumes in VASP, 2 runs (1 to 2 atoms): 359 to 444 s each on 16 vCPUs (AMD EPYC).", "RPBE single points on a crystal at several volumes in VASP, 2 runs (1 to 2 atoms): 35 to 39 s each on 16 vCPUs (AMD EPYC, Intel Xeon).", "BEEF-vdW single points on a crystal at several volumes in VASP, 2 runs (1 to 2 atoms): 226 to 406 s each on 16 vCPUs (Intel Xeon).", "r²SCAN+rVV10 single points on a crystal at several volumes in VASP, 2 runs (1 to 2 atoms): 80 to 303 s each on 16 vCPUs (AMD EPYC).", "a search with the learned potential PET-MAD, 4 runs (54 atoms): 40 to 69 s each on 16 vCPUs (AMD EPYC).", "rev-vdW-DF2 relaxation of a slab in VASP, with the learned potential PET-MAD choosing the steps, 5 runs (54 atoms): 791 to 1,324 s each on 16 vCPUs (AMD EPYC).", "rev-vdW-DF2 single point on a slab in VASP, with Bader's charges by critic2, 4 runs (54 atoms): 440 to 732 s each on 16 vCPUs (AMD EPYC).", "RPBE, BEEF-vdW and r²SCAN+rVV10 single points on a slab in VASP, 4 runs (54 atoms): 1,624 to 2,344 s each on 16 vCPUs (AMD EPYC, Intel Xeon).", "rev-vdW-DF2 test for spin in VASP, 4 runs (54 atoms): 1,142 to 1,962 s each on 16 vCPUs (AMD EPYC)."]}